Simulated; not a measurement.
{"formula": "Sr2Ga2Sn3", "space_group": "C2/m", "property": "Mössbauer parameters", "of": {"nucleus": "119Sn"}, "method": {"name": "r²SCAN", "program": "dft", "known_error": "In our tests its isomer shifts missed 27 measured ones by 0.12 mm/s on average, and its splittings were typically a quarter off, and too large for tin(II)."}, "notes": ["The parameters are for atoms at rest. Velocities are for the γ ray of 23.87 keV. The splitting has the sign of eQVzz, for the excited level's tabulated quadrupole moment Q of −132 mb (Stone, IAEA, INDC(NDS)-0833, 2021). A site's number counts its element's sites in the structure's order.", "The isomer shift is against CaSnO₃ or SnO₂, from the density at the nucleus by a straight line that is fitted to the measured shifts of 27 sites. How well it ranks similar crystals hasn't been tested.", "Spin–orbit coupling is left out, which can move the gradients at and beside Sn. In our tests it moved some heavy elements' by next to nothing, and Bi's in Bi₂Se₃ by over half."], "values": {"sites": {"Sn1": {"isomer_shift_mm_per_s": 2.54, "quadrupole_splitting_mm_per_s": 2.39, "Vzz_1e21_V_per_m2": -27.7, "asymmetry": 0.5, "Vzz_axis": "at 62° to its shortest bond (to Ga)"}, "Sn2": {"isomer_shift_mm_per_s": 2.21, "quadrupole_splitting_mm_per_s": 1.09, "Vzz_1e21_V_per_m2": -12.6, "asymmetry": 0.47, "Vzz_axis": "at 55° to its shortest bond (to Ga)"}}, "mean_isomer_shift_mm_per_s": 2.32}, "structure": {"cell": {"a": 11.777, "b": 4.547, "c": 7.398, "beta": 105.79}, "sites": [["Sr", "4i", 0.3623, 0, 0.224], ["Ga", "4i", 0.0908, 0, 0.4319], ["Sn", "2a", 0, 0, 0], ["Sn", "4i", 0.3352, 0, 0.7207]], "relaxed_in": "r²SCAN", "starting_structure": "a calculated one from the Alexandria database"}, "ground_state": {"method": "r²SCAN", "program": "dft", "energy_above_hull_meV_per_atom": 56, "magnetic_order": "none"}, "notes_on_the_results": {"notes": ["By Löwdin's projections, Sn1's valence shell holds 1.48 s and 2.57 p electrons, of which the p orbital along the axis of Vzz holds 1.11 electrons, and the two across it 0.73 each on average; Sn2's valence shell holds 1.34 s and 2.64 p electrons, of which the p orbital along the axis of Vzz holds 1.00 electrons, and the two across it 0.82 each on average. These counts move charge from anions to cations, so they compare only between sites with like neighbours, and to about 0.03 electron. In our tests such counts followed large changes of a gradient, but not always those of about 10%. In a few test crystals an s electron was worth about +3.6 mm/s of shift, and a p electron −0.4."]}, "run_times": {"this_property": ["r²SCAN single point with electric field gradients, 2 runs (7 atoms): 12 s (960 k-points) and 29 s (2,160 k-points) on 16 vCPUs (AMD EPYC).", "r²SCAN single point (7 atoms, 576 k-points): 12 s on 16 vCPUs (AMD EPYC).", "Together these used 14 vCPU-minutes."]}}